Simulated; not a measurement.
{"property": "binding of a point defect to a dislocation", "host": "GaSb", "host_structure": "zinc-blende", "dislocation": "90° Shockley partial", "burgers_vector": "1/6⟨112⟩, 2.50 Å long", "line": "⟨110⟩", "glide_plane": "{111}", "core": "Sb core", "form": "glide set, with the double-period reconstruction", "defect": "interstitial F", "series": ["Interstitials at the 90° Shockley partial (Sb core; double period) in GaSb, by defect", "Interstitial F at the dislocations of GaSb, by dislocation"], "definition": "The defect's energy in the perfect crystal less that at its best place found at the core, each over the same cell without it, so that a positive value means attraction. The defect is defined by the atoms added and removed, and may take any shape. The main value has the Fermi level at the middle of each method's own gap, and on each side the charge that HSE06 makes stable there, among those found. The cores' own bands keep their filling.", "cell": "A periodic cell of 576 atoms, 17.3 Å long along the line, has two straight dislocations of opposite sign, joined by a ribbon of intrinsic stacking fault. Each lies 21 Å from the nearest other, and the cell was strained to cancel its mean stress, except along the line. The two cores are chemically unlike, and can carry opposite charges, which shifts each one's electrostatic potential. One dislocation takes the defect.", "method": "Plane-wave PAW DFT in our DFT code, at 0 K, with no vibrations or spin–orbit coupling. Every run has a cutoff of 330 eV (the middle of its fade, and below the program's default for many elements), with our DFT code's larger frozen core for Sb, and Gaussian smearing of 0.01 eV. r²SCAN relaxed the structures, at its own lattice. The values in HSE06 and a dielectric-dependent r²SCAN hybrid (6.4% exact exchange, which is 1/ε∞ in r²SCAN) are single points on those. Each supercell's energy follows our DFT code's search for lower electronic states, magnetic ones included. The reference is a perfect supercell of 576 atoms with the same length along the line. Forces are under 0.02 eV/Å, at the k-point (¼, ¼, ¼). Charged cells have Kumagai and Oba's correction, with r²SCAN's static permittivity (a mean of 16.8), and the two cells are aligned by the potential at the atoms farthest from the cores. A charge counts only where our own test finds its carriers bound to the defect, and not spread through the cell or along a core. A carrier that only a hybrid's own relaxation would trap is missed.", "search": "At the core the learned potential PET-MAD made 96 relaxations, from unlike hollows and other places and from random leaps. At each charge of the main search another learned potential relaxed 76 starts. DFT relaxed 26 structures: the lowest of those, and at other charges its own lowest and some with a bond opened, and some for their likeness to the crystal's best. The perfect crystal was searched likewise, with 16 in DFT.", "known_errors": "This kind of calculation missed its small check against measurements. In Si, r²SCAN binds neutral O 44% and neutral B 90% more strongly than measured, and neutral Au 53% more weakly, though measurements average over sites. A weaker check of sites, mostly against images of nitride alloys, passed with 9 of 10: in eight cases in GaN, AlN and diamond (four from one experiment) r²SCAN puts the solute on the observed side of the core, as its size alone would, and in GaN it picks the dislocation that gathers more Al, but not the one that gathers more Mg. Binding energies in other hosts, and the charge levels, are unchecked. In 15 repeats, a cell with 1.8 times the atoms changed r²SCAN's binding by 0.025 eV (3%) on average, and by up to 0.08 eV (20%) for a charged dopant in GaAs. In 5, a longer line changed it by 0.016 eV (1%) on average. In 29 random cases, two searches from different seeds, one twice as wide and neither with exchanges of atoms, gave main values within 0.05 eV in 25. For a vacancy and an interstitial in SiC they differed by 0.6 and 0.7 eV (19 and 66%). In 6 cases the energy at some charge differed by over 0.1 eV, so the other charges and the levels are less sure. On 67 bindings in 14 semiconductors, r²SCAN in VASP differed by 0.024 eV (2%) on average, and at most by 0.18 eV (43%), for Cu in InP. That leaves out five in which VASP ended in another spin state, and those in which it gave no value. In 58 tests of r²SCAN, PBEsol and RPBE on small cells, these settings gave forces within 0.5% of those at 600 eV with the default cores.", "doubts": ["A charged defect's binding here includes the electrostatic potential of a charged line, which depends on the distance to the other core, and in a real crystal on its screening.", "Some of these results are doubtful; see the notes after them."], "charge": {"at_the_core": -1, "in_the_perfect_crystal": -1}, "binding_energy_eV": {"r²SCAN": 0.83, "HSE06": 0.87, "dielectric-dependent r²SCAN hybrid": 0.86}, "agreement": "All find attraction. They span 0.04 eV, or 5% of their mean size.", "by_charge": {"+3": {"r²SCAN at the core": "not calculated", "r²SCAN in the perfect crystal": "leaves holes in a band"}, "+1": {"r²SCAN at the core": "1 Ga + 1 Sb at 1.98–2.12 Å, 0.0 μB, but not stable while the clean core is neutral, so the core itself may hold these carriers", "r²SCAN in the perfect crystal": "1 Ga + 1 Sb at 1.94–2.06 Å, 0.0 μB, and metastable, as freeing carriers to a band gains 0.16 eV"}, "0": {"r²SCAN at the core": "leaves holes in a band", "r²SCAN in the perfect crystal": "1 Ga at 1.85 Å, 1.0 μB, and metastable, as freeing carriers to a band gains 0.60 eV"}, "−1": {"r²SCAN at the core": "1 Ga at 1.88 Å, 0.0 μB", "r²SCAN in the perfect crystal": "1 Ga at 2.02 Å, 0.0 μB", "binding_eV": {"r²SCAN": 0.83, "HSE06": 0.87}}, "−2": {"r²SCAN at the core": "1 Ga at 1.87 Å, 1.0 μB, but not stable while the clean core is neutral, so the core itself may hold these carriers", "r²SCAN in the perfect crystal": "not calculated"}, "−3": {"r²SCAN at the core": "1 Ga at 1.88 Å, 0.0 μB, but not stable while the clean core is neutral, so the core itself may hold these carriers", "r²SCAN in the perfect crystal": "leaves electrons in a band"}}, "charge_levels": {"about": "Transitions between the charges that count, in eV above the perfect crystal's valence edge, so with no shallow, hydrogen-like ones. HSE06 has only the charges that r²SCAN makes stable, or nearly so, in or near its gap, at the core or in the crystal. The core's are given only within the window in which the clean core stays neutral, as judged by the clean array's bands and by opening a bond to trap two carriers. Here it's narrowed by a deeper trap, which separate runs found by relaxing a guest's charged form without the guest.", "r²SCAN": {"crystal's_gap": 0.42, "in_the_perfect_crystal": "none found", "window": [0.07, 0.2], "at_the_core": "none found", "binding_eV_with_the_Fermi_level_at_the_window's_ends": [0.83, 0.83]}, "HSE06": {"crystal's_gap": 0.78, "in_the_perfect_crystal": {"+1/−1": 0.14}, "window": [0.1, 0.42], "at_the_core": "none found", "binding_eV_with_the_Fermi_level_at_the_window's_ends": [0.8, 0.87]}}, "by_place": {"about": "r²SCAN's binding at each unlike place that it relaxed, with the charge −1 there and in the perfect crystal. It leaves out 1 where the defect didn't hold that charge or the other dislocation changed, which may be lower.", "columns": ["x from the core's middle (Å)", "y", "the clean site's volume (% over the crystal's)", "nearest atoms", "binding (eV)"], "rows": [[1.8, 0.9, 4.3, "1 Ga at 1.88 Å", 0.83], [-1.2, 0.7, 4.7, "1 Ga at 1.88 Å", 0.79], [1.7, 0.6, 5.0, "1 Ga at 1.91 Å", 0.67], [-1.2, 0.6, 5.6, "1 Ga at 1.91 Å", 0.66], [1.8, -2.0, 0.7, "1 Ga at 1.95 Å", 0.62], [1.6, 2.8, 4.5, "1 Ga at 1.81 Å", -0.35]]}, "structures_in_r²SCAN": {"about": "Of the main states. Atoms are given in Å from the guest, with z along the line, and at the core y normal to {111}. The crystal's nearest neighbours are 2.66 Å apart. An interstitial's clean site is the six nearest atoms of the clean cell. A Löwdin charge depends on its basis, and suits only a comparison of the two places.", "clean_core": {"period_ang": 8.67, "in_8.67_ang_of_line": {"rings_of_3_4_5_or_7_atoms": {"5": 4, "7": 8}, "atoms_without_their_four_usual_neighbours": {"Sb bonded to 3 Ga and 1 Sb": 4}}, "shortest_and_longest_bonds_ang": {"Ga–Sb": [2.6, 2.78], "Sb–Sb": [2.91, 2.91]}, "least_and_greatest_bond_angle_deg": [95, 134]}, "at_the_core": {"ang_from_the_core's_middle": 2.0, "side": "away from the extra half-plane (stretched)", "clean_site's_Voronoi_volume_percent_over_the_crystal's": 4.3, "electron's_potential_energy_at_the_clean_site_over_the_far_atoms'_eV": -0.34, "nearest_atoms": "1 Ga at 1.88 Å", "host_atoms_that_moved_over_0.3_bonds": 1, "Lowdin_charge_e": -0.54, "moment_added_to_the_cell_muB": 0.0, "charge_correction_eV": 0.04, "atoms": ["F 0.00 0.00 0.00", "Ga 1.83 -0.40 0.01", "Ga -2.28 -0.63 -1.45", "Sb -2.11 -1.77 1.01", "Ga -0.61 -0.64 2.87", "Sb -1.59 1.94 -1.83", "Sb 2.45 2.13 0.20", "Sb 1.82 -1.61 2.34", "Sb 1.78 -1.79 -2.26", "Sb -1.33 1.94 2.54", "Ga 1.04 2.83 -1.94", "Sb -0.87 -1.78 -3.40", "Ga -2.79 2.79 0.37", "Ga 1.16 2.93 2.41", "Ga -1.58 -4.35 0.46"]}, "in_the_perfect_crystal": {"nearest_atoms": "1 Ga at 2.02 Å", "host_atoms_that_moved_over_0.3_bonds": 0, "Lowdin_charge_e": -0.56, "moment_added_to_the_cell_muB": 0.0, "charge_correction_eV": 0.04, "atoms": ["F 0.00 0.00 0.00", "Ga 0.95 -0.67 -1.64", "Ga -2.55 -0.82 0.13", "Ga -0.07 2.68 0.13", "Ga 1.17 -0.83 2.28", "Sb -1.41 -1.77 -2.07", "Sb 1.20 1.92 -2.07", "Sb 2.50 -1.77 0.20", "Sb -2.60 1.84 0.14", "Sb 1.18 1.83 2.32", "Sb -1.34 -1.72 2.32"]}}, "notes_on_the_results": {"doubts": ["In r²SCAN the clean cell would itself take up charge at that Fermi level, so the neutral line isn't the true reference there.", "Our DFT code warned of gap_may_close in HSE06 and the dielectric-dependent r²SCAN hybrid."]}, "run_times": ["r²SCAN relaxation of the host alone in the dipole's cell, with a search for lower electronic states, in our DFT code (576 atoms): 64 s on one H100.", "a search of a defect's sites and shapes, with the learned potential PET-MAD, 2 runs (576 atoms): 209 to 410 s each on 16 vCPUs (AMD EPYC, Intel Xeon).", "r²SCAN relaxation of the defect in the dipole's cell, with a search for lower electronic states, in our DFT code, 26 runs (577 atoms): 61 to 185 s each on one H100.", "relaxations with a learned potential, and not DFT, 10 runs (577 atoms): 4 to 21 s each on one shared H100.", "r²SCAN relaxation of the host after the guest has left, in the dipole's cell, with a search for lower electronic states, in our DFT code, 4 runs (576 atoms): 71 to 109 s each on one H100.", "HSE06 single point of the defect in the dipole's cell, with a search for lower electronic states, in our DFT code, 3 runs (577 atoms): 143 to 156 s each on one H100.", "HSE06 single point of the host alone in the dipole's cell, with a search for lower electronic states, in our DFT code (576 atoms): 132 s on one H100.", "r²SCAN relaxation of carriers that the clean core traps, in the dipole's cell, with a search for lower electronic states, in our DFT code, 2 runs (576 atoms): 67 to 74 s each on one H100.", "HSE06 single point of carriers that the clean core traps, in the dipole's cell, with a search for lower electronic states, in our DFT code (576 atoms): 142 s on one H100.", "dielectric-dependent r²SCAN hybrid single point of the defect in the dipole's cell, with a search for lower electronic states, in our DFT code (577 atoms): 179 s on one H100.", "dielectric-dependent r²SCAN hybrid single point of the host alone in the dipole's cell, with a search for lower electronic states, in our DFT code (576 atoms): 180 s on one H100.", "r²SCAN relaxation of the host alone in the perfect supercell, with a search for lower electronic states, in our DFT code (576 atoms): 57 s on one H100.", "r²SCAN relaxation of the defect in the perfect supercell, with a search for lower electronic states, in our DFT code, 16 runs (577 atoms): 59 to 128 s each on one H100.", "HSE06 single point of the defect in the perfect supercell, with a search for lower electronic states, in our DFT code, 2 runs (577 atoms): 145 to 154 s each on one H100.", "HSE06 single point of the host alone in the perfect supercell, with a search for lower electronic states, in our DFT code (576 atoms): 136 s on one H100.", "dielectric-dependent r²SCAN hybrid single point of the defect in the perfect supercell, with a search for lower electronic states, in our DFT code (577 atoms): 183 s on one H100.", "dielectric-dependent r²SCAN hybrid single point of the host alone in the perfect supercell, with a search for lower electronic states, in our DFT code (576 atoms): 161 s on one H100."]}